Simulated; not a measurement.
{"formula": "Bi2FeTiO6", "space_group": "C2/c", "property": "effective masses", "method": {"name": "r²SCAN+U without spin–orbit coupling or phonons, as the bare bands' conductivity masses, averaged over each edge's carriers at 300 K", "program": "The DFT code and BoltzTraP2 26.3.1"}, "notes": ["A carrier's mass is the harmonic mean over directions.", "The distance to the next band is the least at one k-point, among the states within 0.1 eV of the edge.", "Spin–orbit coupling on its heavy atoms can change the masses markedly.", "The moments are held in their order, which a real crystal may have lost at 300 K. Another order, even of nearly the same energy, can halve or double a heavy mass.", "Values are capped at 50 mₑ. A heavier mass is only rough, and the interpolation's noise can make it far too light.", "These masses can depend strongly on the U, and with the same U two codes differed by a quarter in one of our tests. Real carriers in such a crystal may hop as small polarons, which are left out.", "Coordinates of k are in the reciprocal axes of the conventional cell.", "The remaining notes are on the crystal's structure and ground state.", "In our tests on oxides, the gap in r²SCAN with a U missed measured ones by 0.5 eV on average, and was about as often too wide as too narrow.", "With spin–orbit coupling a gap in r²SCAN+U is usually too narrow, so it needn't be nearer the real one than the gap without.", "r²SCAN+U can choose the wrong magnetic order, or give one to a crystal that really has none."], "caution": "Some of these results are doubtful; see the notes after them.", "structure": {"cell": {"a": 9.652, "b": 5.585, "c": 9.757, "beta": 105.85}, "sites": [["Bi", "8f", 0.1341, 0.2091, 0.6262], ["Fe", "4e", 0, 0.2471, 0.25], ["Ti", "4c", 0.25, 0.25, 0], ["O", "8f", 0.0844, 0.1857, 0.079], ["O", "8f", 0.1598, 0.0449, 0.8384], ["O", "8f", 0.1653, 0.4595, 0.3904]], "relaxed_in": "r²SCAN+U (U = 2.5 eV on Fe and 1.4 eV on Ti)", "starting_structure": "a calculated one from the Open Quantum Materials Database"}, "values": {"electron_mass_mₑ": 0.75, "electron_masses_by_direction_mₑ": {"along b": 0.61, "at 4° from [10−1]": 0.68, "at 4° from [101]": 1.1}, "electron_density_of_states_mass_mₑ": 1.4, "effective_density_of_conduction_states_at_300_K_per_cm3": 4.2e+19, "conduction_bottom_at": "zone-boundary point k = (0.5, 0.5, −0.5)", "distance_to_the_next_conduction_band_of_its_spin_eV": 0.21, "hole_mass_mₑ": 21, "hole_masses_by_direction_mₑ": {"along b": 9.5, "at 6° from a": 43, "at 6° from the normal to the ab plane": "over 50"}, "hole_density_of_states_mass_mₑ": 16, "effective_density_of_valence_states_at_300_K_per_cm3": 1.6e+21, "valence_top_at": "near k = (0, 0.4, 0)", "distance_to_the_next_valence_band_of_its_spin_eV": 0.91}, "ground_state": {"method": "r²SCAN+U", "program": "dft", "energy_above_hull_meV_per_atom": 45, "magnetic_order": "antiferromagnetic"}, "notes_on_the_results": {"notes": ["Holes, whose edge lies at a point near k = (0, 0.4, 0): 9.52 mₑ along b, 42.9 at 6° from a and 85 at 6° from the normal to the ab plane, with a harmonic mean of 21.4. Their density-of-states mass, with all bands and valleys, is 15.9 mₑ. At the edge's own wavevector, the next band of its spin lies 1.25 eV lower. Among the states within 0.1 eV of the edge, that vertical distance falls to about 0.91 eV.", "HSE06 puts the conduction bottom at zone-boundary point k = (1, 0, 0), so the electrons' masses may differ from these.", "The remaining notes are on the crystal's structure and ground state.", "Another structure of this formula, one from the Materials Project in space group P1, lies 5 meV per atom below the crystal."], "on_the_method": {"known_error": "We have no test on magnets or on bands as narrow as its holes', whose masses depend strongly on the functional and the U, and whose real carriers often hop as small polarons."}}, "run_times": {"this_property": ["r²SCAN+U single point with band energies, 6 runs (20 atoms, 192 k-points, spin-polarised): from 37 s (bands at 1 k-point) to 3.3 min (bands at 320 k-points) on 16 vCPUs, summing to 14 min.", "BoltzTraP2, band interpolation and Boltzmann transport (20 atoms, 6 bands, 592 irreducible k-points): 10 s on 4 vCPUs (AMD EPYC).", "Together these used 3.7 vCPU-hours."]}}